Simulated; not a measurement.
{"formula": "Na2AuO2", "space_group": "I4/mmm", "property": "relaxed structure and formation energy", "method": {"name": "r²SCAN", "program": "our DFT code", "known_error": "On oxides and halides in our tests, it missed measured formation enthalpies by 0.07 eV per atom and volumes by 1% on average. Its competing phases and elements may have used any of our builds. Put on one zero, their energies agreed within 0.13 meV per atom in nine of ten, but about one magnetic run in fifty ended in another state."}, "notes": ["A learned potential took the relaxation's first steps, and DFT finished it. No distortion of lower symmetry was looked for, except any that an order of spins or orbitals brings, so the crystal may be unstable against one.", "The values with spin–orbit coupling rest on a further run, with no atom moved and the spins started along c. All the others leave it out. In our tests on six compounds, our DFT code and VASP differed by 0.01 eV per atom on average in the coupling's effect on the formation energy.", "The hull is built from a list of measured and predicted phases of these elements, in the same method. Most of those were relaxed by a learned potential and then loosely by DFT, which in a few left the potential's cell as it was.", "In our tests the cohesive energies of 22 transition metals missed by 0.4 eV per atom on average, and a compound carries its elements' errors in proportion.", "The states at the Fermi level are averaged over about 0.1 eV.", "The formation energy is relative to bcc Na, fcc Au and O₂ molecules.", "Our list of phases has no other structure of this formula, so none was compared.", "Without a U, r²SCAN can turn an insulating oxide or halide with moments into a metal.", "r²SCAN can give a metal moments that are too large, or that the real one lacks, and can choose the wrong order."], "values": {"formation_energy_eV_per_atom": -1.056, "energy_above_hull_meV_per_atom": 69, "cohesive_energy_eV_per_atom": 3.31, "band_gap_eV": 0.0, "states_at_fermi_level_per_eV_per_atom": 0.49, "unenhanced_sommerfeld_coefficient_mJ_per_K2_per_mol_of_atoms": 1.15, "density_g_per_cm3": 6.25, "volume_Å3_per_atom": 14.6, "magnetic_order": "ferromagnetic", "kind_of_order_is_decided_in_this_method": true, "net_moment_μB_per_formula_unit": 0.97, "formation_energy_with_spin_orbit_eV_per_atom": -1.069, "band_gap_with_spin_orbit_eV": 0.0, "states_at_fermi_level_with_spin_orbit_per_eV_per_atom": 0.48, "dimensions_of_bonding": 3, "is_polar": false, "nearest_neighbours_Å": {"Au–O": 1.93, "Na–O": 2.34}, "neighbours": {"Na": "5 O (1 at 2.34 and 4 at 2.39 Å) [NaO₅ square pyramid]", "Au": "2 O at 1.93 Å (180° apart)", "O": "1 Au at 1.93 Å and 5 Na (1 at 2.34 and 4 at 2.39 Å)"}, "shortest_distances_of_other_pairs_Å": {"Na–Na": 3.19, "Na–Au": 3.22, "Au–Au": 3.37}, "lowest_mixture_of_other_formulas": [{"formula": "Na3AuO3", "space_group": "P4_2/mnm", "share_of_atoms": 0.933, "formation_energy_eV_per_atom": -1.205, "structure_is_from": "the Materials Project"}, {"formula": "Au", "share_of_atoms": 0.067}], "energy_above_that_mixture_meV_per_atom": 69}, "structure": {"cell": {"a": 3.368, "c": 12.874}, "sites": [["Na", "4e", 0, 0, 0.3322], ["Au", "2a", 0, 0, 0], ["O", "4e", 0, 0, 0.1501]], "relaxed_in": "r²SCAN", "before_relaxation": {"source": "a calculated one from the Alexandria database", "space_group": "I4/mmm", "cell": {"a": 3.441, "c": 13.072}, "sites": [["Na", "4e", 0, 0, 0.3329], ["Au", "2a", 0, 0, 0], ["O", "4e", 0, 0, 0.1502]]}}, "notes_on_the_results": {"notes": ["Through its 5 O, Na shares edges with 8 Na, and corners with 4 Na (Na–O–Na 169°). That count leaves out Au."]}, "run_times": {"relaxation_and_ground_state": ["The learned potential PET-MAD, first guess at the structure, which DFT may not use (5 atoms): 11 s on 4 vCPUs (AMD EPYC).", "Our DFT code, r²SCAN single point, 14 runs: from 7 s (5 atoms, 243 k-points, spin-polarised, light settings) to 31 s (10 atoms, 256 k-points, spin-polarised, light settings) on 4 vCPUs (Intel Xeon), summing to 2.7 min.", "Our DFT code, r²SCAN single point, 3 runs (spin-polarised): from 5 s (10 atoms, 288 k-points, light settings) to 8 s (20 atoms, 144 k-points, light settings) on 16 vCPUs (AMD EPYC), summing to 19 s.", "Our DFT code, r²SCAN relaxation (5 atoms, 512 k-points, spin-polarised, 6 steps): 20 s on 4 vCPUs (Intel Xeon).", "Our DFT code, r²SCAN relaxation (10 atoms, 800 k-points, spin-polarised, 6 steps): 10 s on 16 vCPUs (AMD EPYC).", "Our DFT code, r²SCAN single point with band energies (5 atoms, 1,600 k-points, bands at 283 k-points, spin-polarised): 11 s on 16 vCPUs (Intel Xeon).", "Our DFT code, r²SCAN single point with band energies, 2 runs (5 atoms, 1,600 k-points, spin-polarised): 25 s (bands at 21 k-points) and 28 s (bands at 32 k-points) on 4 vCPUs (Intel Xeon).", "Our DFT code, r²SCAN single point with density of states (5 atoms, 243 k-points, 1,944-point k-mesh for the density of states, spin-polarised): 15 s on 4 vCPUs (Intel Xeon).", "Our DFT code, r²SCAN+SOC single point with density of states (5 atoms, 243 k-points, 1,944-point k-mesh for the density of states): 11 s on 16 vCPUs (AMD EPYC).", "Together these used 31 vCPU-minutes."]}}